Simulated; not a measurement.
{"material": "amorphous Fe₅₇B₂₀W₁₃Co₁₀", "nominal_atomic_percent": {"B": 20.0, "Co": 10.0, "Fe": 57.0, "W": 13.0}, "how_its_cells_were_made": "The learned potential PET-OMat-S 1.0 cooled 4 melts of about 100 atoms (starting temperature 3600 to 4200 K) at 98 to 120 K/ps, with its pressure corrected to DFT's, to 45% of their starting temperature, and then to 300 K in a few ps. VASP, in r²SCAN at one k-point, with collinear spin from a ferromagnetic start, then relaxed each glass's atoms and volume at 0 K. So fast a quench leaves more disorder than a real glass has, and the composition may really crystallise or unmix.", "cell": "Number 2 of 3. One cell's values scatter about the glass's.", "atoms_in_the_cell": {"B": 20, "Co": 10, "Fe": 57, "W": 13}, "structure": {"method": "A learned potential's quench, relaxed in r²SCAN by VASP.", "cubic_cell_side_angstrom": 10.334, "positions_angstrom": {"B": [[1.68, 8.3, 8.02], [3.52, 3.09, 9.65], [1.9, 10.19, 5.64], [9.3, 1.58, 0.66], [5.46, 2.6, 6.1], [5.64, 2.7, 3.09], [2.75, 2.57, 4.53], [7.39, 6.26, 7.09], [0.85, 7.79, 3.83], [8.35, 4.58, 2.86], [3.97, 10.33, 8.88], [4.67, 7.2, 10.13], [10.12, 4.88, 8.14], [2.71, 7.41, 6.76], [5.92, 9.38, 1.48], [8.44, 9.61, 4.58], [8.92, 3.15, 5.86], [0.48, 7.88, 0.65], [8.35, 9.12, 9.89], [1.44, 5.13, 1.66]], "Co": [[7.33, 2.18, 10.28], [1.32, 6.22, 7.77], [3.94, 5.12, 9.62], [5.06, 0.82, 7.27], [2.32, 3.49, 0.83], [3.44, 7.52, 8.63], [4.83, 1.51, 4.51], [3.1, 9.48, 7.14], [4.28, 9.25, 0.22], [7.6, 6.62, 2.63]], "Fe": [[4.67, 7.4, 6.26], [0.2, 5.67, 10.21], [2.62, 1.57, 8.42], [9.21, 9.15, 6.57], [9.25, 7.55, 4.66], [10.14, 8.23, 8.85], [0.29, 9.8, 4.45], [8.35, 4.44, 7.3], [3.71, 5.01, 2.14], [0.76, 0.17, 7.37], [10.11, 5.92, 2.96], [6.56, 7.99, 0.15], [4.37, 9.91, 2.81], [7.05, 2.99, 4.76], [3.17, 1.4, 6.17], [9.39, 6.68, 7.0], [8.28, 5.94, 9.12], [2.57, 0.59, 3.85], [9.16, 3.43, 9.42], [9.54, 3.33, 3.92], [10.28, 2.63, 7.48], [6.21, 4.73, 2.9], [3.55, 2.37, 2.62], [0.9, 8.09, 6.1], [10.15, 9.93, 0.43], [6.92, 8.8, 3.29], [5.23, 6.44, 4.26], [2.21, 3.7, 6.35], [5.12, 1.78, 9.37], [5.1, 9.56, 5.22], [7.96, 4.74, 0.85], [9.16, 0.97, 3.09], [1.98, 9.6, 9.64], [5.34, 8.83, 7.98], [7.68, 8.18, 8.2], [1.72, 4.02, 8.75], [5.67, 1.06, 1.61], [3.63, 5.49, 7.24], [3.26, 1.13, 0.54], [0.13, 4.75, 5.78], [5.78, 6.4, 8.41], [7.85, 0.02, 1.19], [1.64, 4.03, 3.54], [8.82, 1.06, 5.74], [7.59, 2.62, 2.24], [0.78, 1.77, 9.8], [7.07, 7.78, 5.65], [5.94, 5.79, 0.59], [6.49, 4.12, 9.11], [7.04, 10.09, 6.61], [2.25, 6.54, 2.97], [8.79, 7.36, 0.55], [2.33, 5.94, 5.23], [6.45, 10.23, 9.49], [4.38, 3.34, 7.72], [6.91, 0.76, 3.92], [6.02, 4.76, 6.47]], "W": [[2.47, 6.85, 0.45], [4.33, 4.05, 4.72], [10.11, 3.57, 1.52], [8.9, 0.58, 8.71], [5.21, 3.43, 0.91], [9.52, 8.67, 2.51], [4.65, 7.52, 2.1], [1.91, 9.01, 2.04], [1.05, 1.26, 1.99], [8.05, 5.41, 4.93], [0.75, 1.91, 5.15], [7.24, 2.28, 7.47], [2.95, 8.45, 4.55]]}}, "density": {"method": "The volume that VASP's r²SCAN gave after the learned potential's quench.", "known_error": "Against 31 measured amorphous metals it was 3% high on average, and its root-mean-square error in a change was 9%.", "g_per_cm3": 9.6}}